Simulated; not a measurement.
{"material": "amorphous SiO₂/largely crystalline HfO₂ with an oxide layer of 50% Ga and 50% In, at 10.9×10¹⁴ cations/cm²", "family": "thinner and thicker dipole layers between amorphous silica and largely crystalline hafnia", "design": {"dopant": "In", "codopant": "Ga", "share": 50, "cations": 12}, "added_cations_1e14_per_cm2": {"Ga": 5.44, "In": 5.44}, "method": "Learned potentials made this structure. NEP89 quenched the two films, and PET-MAD relaxed them, and then, with every mass set to 25 u, melted the middle of the stack at 5000 K, held it at 3200 K for 4.5 ps, cooled it to 1400 K in 9 ps and then to 100 K, and relaxed it. r²SCAN at 500 eV (PAW, Γ point, dipole correction) then relaxed it for up to 12 steps, towards 0.12 eV/Å. Atoms tagged 0 stayed where the potentials put them, and those tagged 2 moved as one body. The undoped stacks' and crystalline oxides' values were calculated beforehand in the DFT code, with the same PAW files. A threshold shift is the vacuum step of a blank, which is the same stack with a layer of HfO₂, less this stack's. The blank's layer has as many cations as this one. What HSE06 adds to the blank is taken from a blank with eight. No cell was tested for whether bonds still join the silica to the hafnia.", "check_against_measurements": "At this dose the method failed its check. With La, Al and Y, mean shifts from the blank were 0.37 V off, where predicting no shift gives 0.29, though the three came out in the measured order. From the stack with no layer, which wasn't the check's zero, they were 0.20 V off. The measured values were interpolated or scaled from other doses, and the other elements and quantities are unchecked at this one. No measured shift was compared for Ga. No measured shift was compared for In.", "limits": "There is no silicon channel, gate metal or fixed charge, and the layer was put at the interface by hand. The potentials have no explicit long-range electrostatics. PET-MAD's energies favour large dipoles more than r²SCAN's do, so it probably exaggerates differences between layers. The slab's free faces can set its gap. The melt's height is fixed by an assumed volume for each oxide, which the added thickness mostly repeats.", "note": "This is one small glass. Its step scatters from glass to glass by 0.6 to 1.2 V, depending on the layer, so only the mean of many is a prediction. A state's shares are as the DFT code divides it among the atoms, and another division would give other shares.", "zero_of_the_shifts": "The blank only adds HfO₂ to HfO₂, which should shift nothing, yet its vacuum step lies 0.41 ± 0.05 V from that of the stack with no layer, for an unknown cause. So the zero of these shifts is unsure by about that much, and those from the blank were mostly more negative than the measured ones. This layer's mean shift is negative from the blank and positive from the stack with no layer, so the calculation doesn't show which way it moves a threshold.", "threshold_shift_of_all_cells_V": {"mean": -0.045, "standard_error": 0.074, "cells": 126, "mean_from_the_stack_with_no_layer": 0.359}, "r2SCAN": {"vacuum_step_hafnia_less_silica_eV": -1.881, "slab_gap_eV": 3.094, "highest_filled_state_shares": {"Si": 0.04, "O": 0.95, "Hf": 0.0, "Ga": 0.0, "In": 0.01}, "lowest_empty_state_shares": {"Si": 0.03, "O": 0.56, "Hf": 0.04, "Ga": 0.13, "In": 0.24}, "threshold_shift_V": -0.195, "largest_force_left_eV_per_angstrom": 0.108, "dopants": {"Ga": {"effective_coordination_number": 3.92, "oxygen_bond_angstrom": 1.851, "share_of_its_oxygens_on_Si": 0.32, "share_of_its_oxygens_on_Hf": 0.37}, "In": {"effective_coordination_number": 5.18, "oxygen_bond_angstrom": 2.164, "share_of_its_oxygens_on_Si": 0.42, "share_of_its_oxygens_on_Hf": 0.46}}, "Si_O_Si_bridges": 40, "oxygens_on_one_Si": 16, "O_O_bonds": 0}, "structure_from_the_learned_potentials": {"cell_angstrom": [10.5, 10.5, 30.0], "elements": "Si Si Si O O Si O Si O O O O O Si O Si O Si O O O Si O O Si O O O O O Si Si Si O Si Si O Si O O O O Si O Si O O O O O Si Si O O O Si Si O O O Si O O Si O O O O O O O O Hf O O O Hf O O O O O O O O O O O Hf Hf O O O O Hf O Hf Hf Hf Hf Hf O O O O Hf O Hf O Hf Hf O O O O Hf O O Hf O Hf Hf Hf O O Hf Hf O Hf Hf O O O O Hf O O O O O O O O O O Ga O Ga O O O Ga O O O In In Ga In Ga O O O O O In O O O O In Ga O In", "tags": "100000100111101010100010000011111100110000011010001111111110111101101000122212212212222111111221112121211212122211211122211221112212212111221221111111111111111111111111111111", "positions_angstrom": [[4.06, 8.382, 15.119], [4.351, 6.326, 8.924], [2.448, 8.462, 8.075], [2.838, 4.144, 6.235], [7.627, 9.33, 5.378], [5.653, 1.527, 7.825], [5.142, 0.755, 9.126], [7.677, 0.293, 6.072], [6.146, 0.677, 6.505], [2.661, 5.625, 12.764], [5.818, 4.738, 13.073], [3.998, 5.976, 10.516], [2.77, 2.981, 18.337], [7.079, 5.138, 6.178], [7.489, 9.388, 10.791], [1.261, 4.443, 6.485], [1.896, 4.414, 10.458], [0.442, 7.311, 6.426], [4.29, 9.636, 11.018], [1.574, 8.473, 6.692], [0.241, 3.421, 5.684], [9.214, 2.897, 6.0], [8.343, 6.809, 15.316], [8.537, 1.519, 5.341], [8.112, 7.9, 6.008], [5.745, 7.101, 8.766], [7.882, 7.853, 7.629], [10.353, 6.924, 7.877], [9.897, 3.664, 10.288], [9.89, 10.012, 11.78], [0.116, 7.534, 9.342], [8.981, 9.962, 10.423], [7.458, 7.835, 11.342], [0.11, 6.174, 10.19], [7.291, 6.694, 8.618], [4.309, 4.074, 6.914], [5.802, 0.025, 13.301], [4.45, 9.993, 12.587], [3.362, 9.729, 8.423], [4.557, 2.524, 7.226], [8.149, 4.062, 5.616], [8.451, 0.153, 7.49], [8.473, 1.536, 8.358], [7.798, 6.753, 10.146], [3.838, 0.068, 9.744], [7.405, 5.312, 7.769], [1.54, 8.292, 9.403], [3.285, 7.091, 7.99], [7.002, 2.208, 8.428], [9.685, 7.836, 5.573], [2.433, 1.955, 17.031], [9.944, 2.492, 16.274], [8.697, 7.712, 12.381], [5.167, 7.128, 15.023], [8.835, 1.666, 17.147], [9.91, 8.724, 12.81], [2.733, 1.994, 11.793], [8.977, 0.947, 9.798], [7.981, 2.498, 12.728], [4.376, 4.826, 8.348], [3.112, 4.87, 11.39], [7.58, 4.436, 15.43], [3.681, 3.349, 11.762], [0.508, 4.631, 9.678], [0.984, 4.418, 8.105], [2.824, 1.179, 10.355], [1.274, 2.215, 12.351], [9.368, 2.627, 7.598], [6.066, 7.606, 12.111], [7.318, 6.586, 5.443], [1.026, 5.926, 5.847], [5.529, 4.662, 5.988], [1.124, 9.933, 20.554], [3.904, 6.467, 22.836], [6.391, 1.221, 24.595], [3.904, 9.966, 22.838], [6.627, 3.066, 20.579], [6.434, 6.467, 22.639], [1.186, 6.463, 22.66], [5.504, 4.686, 17.363], [6.39, 4.718, 24.593], [3.592, 1.213, 24.656], [9.478, 9.51, 14.17], [8.831, 8.215, 24.659], [1.146, 4.714, 24.616], [6.391, 8.224, 24.589], [9.16, 2.96, 22.844], [7.781, 4.739, 20.851], [6.631, 9.989, 20.559], [6.323, 9.967, 17.184], [5.322, 8.256, 21.077], [0.09, 4.812, 20.938], [7.782, 1.258, 20.721], [6.433, 9.974, 22.635], [2.443, 6.464, 24.239], [3.3, 2.336, 15.731], [1.308, 6.422, 20.389], [1.276, 7.097, 16.982], [10.278, 1.212, 23.139], [9.149, 1.268, 19.208], [7.684, 9.965, 24.223], [7.282, 8.143, 17.358], [1.188, 9.965, 22.658], [5.247, 4.865, 20.912], [2.467, 8.361, 20.026], [2.442, 2.963, 24.239], [2.78, 7.953, 15.995], [10.275, 4.712, 23.141], [7.908, 6.198, 18.69], [7.684, 6.465, 24.226], [2.443, 9.964, 24.24], [9.16, 9.963, 22.842], [0.879, 1.901, 16.689], [2.572, 4.649, 20.481], [6.435, 2.963, 22.636], [1.413, 2.936, 20.489], [9.617, 2.216, 14.717], [5.25, 1.055, 20.947], [7.683, 2.961, 24.225], [3.591, 8.214, 24.655], [5.022, 4.717, 23.12], [4.057, 4.808, 18.986], [6.666, 6.402, 20.504], [1.188, 2.958, 22.657], [3.906, 2.966, 22.84], [8.917, 8.189, 18.731], [4.132, 1.241, 19.121], [7.732, 10.171, 18.749], [5.021, 8.218, 23.117], [5.023, 1.216, 23.119], [10.486, 6.667, 18.827], [1.147, 8.216, 24.616], [8.83, 4.711, 24.657], [0.156, 8.148, 21.046], [10.276, 8.214, 23.141], [10.451, 2.906, 19.149], [0.012, 1.2, 21.016], [7.791, 8.202, 20.46], [1.147, 1.216, 24.616], [8.833, 1.211, 24.658], [5.08, 9.732, 18.988], [9.161, 6.464, 22.847], [3.59, 4.716, 24.654], [5.034, 3.021, 19.352], [9.856, 4.106, 16.671], [6.959, 3.601, 13.841], [7.593, 10.052, 15.662], [5.587, 6.44, 13.36], [5.077, 6.668, 19.048], [0.746, 6.112, 15.391], [3.778, 8.843, 13.57], [1.046, 6.127, 13.458], [2.902, 0.541, 17.682], [10.223, 9.952, 19.126], [6.419, 2.168, 14.963], [9.962, 3.13, 12.297], [4.618, 1.16, 14.802], [8.787, 8.575, 15.624], [6.728, 6.207, 16.661], [9.409, 5.221, 15.203], [4.76, 9.662, 15.861], [3.508, 0.891, 12.842], [0.732, 7.855, 12.96], [9.6, 8.747, 9.575], [10.086, 4.924, 13.455], [9.254, 4.664, 19.176], [5.653, 1.316, 17.503], [2.443, 6.129, 18.393], [2.48, 1.124, 20.379], [10.095, 8.334, 16.933], [8.089, 0.843, 14.098], [4.203, 8.187, 19.599], [7.768, 3.078, 18.871], [6.792, 3.0, 16.967]]}, "structure_after_r2SCAN": {"cell_angstrom": [10.5, 10.5, 30.0], "elements": "Si Si Si O O Si O Si O O O O O Si O Si O Si O O O Si O O Si O O O O O Si Si Si O Si Si O Si O O O O Si O Si O O O O O Si Si O O O Si Si O O O Si O O Si O O O O O O O O Hf O O O Hf O O O O O O O O O O O Hf Hf O O O O Hf O Hf Hf Hf Hf Hf O O O O Hf O Hf O Hf Hf O O O O Hf O O Hf O Hf Hf Hf O O Hf Hf O Hf Hf O O O O Hf O O O O O O O O O O Ga O Ga O O O Ga O O O In In Ga In Ga O O O O O In O O O O In Ga O In", "tags": "100000100111101010100010000011111100110000011010001111111110111101101000122212212212222111111221112121211212122211211122211221112212212111221221111111111111111111111111111111", "positions_angstrom": [[4.31, 8.452, 15.049], [4.351, 6.326, 8.924], [2.448, 8.462, 8.075], [2.838, 4.144, 6.235], [7.627, 9.33, 5.378], [5.653, 1.527, 7.825], [5.181, 0.732, 9.117], [7.677, 0.293, 6.072], [6.146, 0.677, 6.505], [2.864, 5.59, 12.777], [5.931, 4.754, 12.939], [4.071, 5.993, 10.517], [3.048, 3.134, 18.147], [7.079, 5.138, 6.178], [7.608, 9.438, 10.805], [1.261, 4.443, 6.485], [1.954, 4.468, 10.475], [0.442, 7.311, 6.426], [4.382, 9.601, 10.964], [1.574, 8.473, 6.692], [0.241, 3.421, 5.684], [9.214, 2.897, 6.0], [8.578, 6.916, 15.186], [8.537, 1.519, 5.341], [8.112, 7.9, 6.008], [5.745, 7.101, 8.766], [7.882, 7.853, 7.629], [10.353, 6.924, 7.877], [9.988, 3.647, 10.275], [10.092, 10.059, 11.641], [0.134, 7.53, 9.331], [9.082, 9.996, 10.363], [7.611, 7.881, 11.33], [0.138, 6.18, 10.192], [7.291, 6.694, 8.618], [4.309, 4.074, 6.914], [5.99, 0.061, 13.167], [4.624, 10.003, 12.505], [3.362, 9.729, 8.423], [4.557, 2.524, 7.226], [8.149, 4.062, 5.616], [8.451, 0.153, 7.49], [8.473, 1.536, 8.358], [7.846, 6.782, 10.132], [3.882, 0.042, 9.724], [7.405, 5.312, 7.769], [1.559, 8.282, 9.41], [3.285, 7.091, 7.99], [7.002, 2.208, 8.428], [9.685, 7.836, 5.573], [2.735, 2.142, 16.814], [10.21, 2.598, 16.065], [8.908, 7.78, 12.306], [5.37, 7.162, 14.972], [9.167, 1.712, 16.951], [10.154, 8.784, 12.675], [2.868, 1.98, 11.758], [9.032, 0.985, 9.776], [8.145, 2.53, 12.549], [4.376, 4.826, 8.348], [3.226, 4.854, 11.366], [7.78, 4.542, 15.191], [3.809, 3.332, 11.659], [0.565, 4.648, 9.677], [0.984, 4.418, 8.105], [2.874, 1.15, 10.335], [1.44, 2.219, 12.372], [9.368, 2.627, 7.598], [6.25, 7.665, 12.152], [7.318, 6.586, 5.443], [1.026, 5.926, 5.847], [5.529, 4.662, 5.988], [1.46, 10.046, 20.339], [4.261, 6.582, 22.62], [6.748, 1.335, 24.379], [4.261, 10.081, 22.622], [6.944, 3.166, 20.36], [6.791, 6.582, 22.422], [1.544, 6.578, 22.443], [5.793, 4.777, 17.197], [6.748, 4.833, 24.376], [3.949, 1.328, 24.44], [9.803, 9.607, 14.033], [9.188, 8.329, 24.442], [1.503, 4.828, 24.399], [6.748, 8.338, 24.372], [9.518, 3.075, 22.628], [8.106, 4.839, 20.625], [6.954, 10.105, 20.356], [6.638, 10.09, 17.008], [5.639, 8.365, 20.856], [0.415, 4.917, 20.712], [8.114, 1.373, 20.526], [6.79, 10.089, 22.418], [2.8, 6.579, 24.023], [3.659, 2.547, 15.561], [1.634, 6.528, 20.19], [1.514, 7.18, 16.831], [10.636, 1.326, 22.922], [9.477, 1.362, 19.015], [8.041, 10.08, 24.007], [7.534, 8.26, 17.23], [1.545, 10.08, 22.442], [5.584, 4.992, 20.693], [2.789, 8.479, 19.793], [2.8, 3.077, 24.022], [3.024, 8.067, 15.923], [10.633, 4.826, 22.925], [8.227, 6.308, 18.489], [8.041, 6.579, 24.009], [2.8, 10.079, 24.023], [9.518, 10.077, 22.626], [1.2, 2.113, 16.397], [2.902, 4.763, 20.314], [6.793, 3.078, 22.42], [1.744, 3.056, 20.266], [9.831, 2.323, 14.516], [5.583, 1.166, 20.73], [8.041, 3.076, 24.008], [3.948, 8.329, 24.439], [5.379, 4.831, 22.903], [4.36, 4.921, 18.79], [7.001, 6.509, 20.294], [1.545, 3.073, 22.44], [4.264, 3.08, 22.624], [9.22, 8.308, 18.546], [4.442, 1.354, 18.897], [8.054, 10.286, 18.563], [5.378, 8.333, 22.901], [5.381, 1.331, 22.902], [10.784, 6.785, 18.646], [1.504, 8.33, 24.4], [9.187, 4.826, 24.44], [0.497, 8.262, 20.839], [10.634, 8.329, 22.925], [10.777, 3.008, 18.928], [0.345, 1.312, 20.796], [8.108, 8.314, 20.274], [1.505, 1.33, 24.4], [9.191, 1.325, 24.441], [5.382, 9.858, 18.791], [9.518, 6.578, 22.63], [3.947, 4.83, 24.438], [5.31, 3.131, 19.184], [10.033, 4.199, 16.493], [7.137, 3.648, 13.642], [7.855, 10.114, 15.456], [5.685, 6.438, 13.292], [5.392, 6.784, 18.821], [0.962, 6.207, 15.254], [3.988, 8.852, 13.503], [1.239, 6.182, 13.338], [3.181, 0.714, 17.451], [10.552, 10.055, 18.922], [6.677, 2.222, 14.796], [10.153, 3.158, 12.266], [4.866, 1.231, 14.66], [9.064, 8.668, 15.442], [6.964, 6.342, 16.519], [9.59, 5.321, 15.032], [5.036, 9.735, 15.75], [3.679, 0.895, 12.782], [0.97, 7.9, 12.794], [9.631, 8.764, 9.498], [10.267, 5.014, 13.316], [9.569, 4.757, 18.936], [5.966, 1.438, 17.333], [2.726, 6.21, 18.219], [2.802, 1.234, 20.16], [10.357, 8.445, 16.756], [8.314, 0.905, 13.909], [4.525, 8.298, 19.374], [8.073, 3.166, 18.652], [7.089, 3.118, 16.754]]}, "run_times": ["melt and quench of 2 cells with the learned potential PET-MAD, 64 runs (174 atoms): 2,272 to 5,808 s each on 4 vCPUs (AMD EPYC, Intel Xeon).", "r²SCAN relaxation, 127 runs (174 atoms): 98 to 1,355 s each on 16 vCPUs (AMD EPYC, Intel Xeon).", "HSE06 single point, 4 runs (174 atoms): 565 to 763 s each on 16 vCPUs (AMD EPYC)."]}